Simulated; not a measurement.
{"formula": "BaCaMg2Ga2", "space_group": "P-3m1", "property": "electric field gradients and quadrupole couplings", "method": {"name": "r²SCAN", "program": "dft", "known_error": "In our tests on 74 crystals, 83 quadrupole couplings of various elements lay typically 10% from the measured ones, and within 25% four times in five, though small ones can be far off."}, "notes": ["The gradients are for atoms at rest. Vzz is the tensor's principal value of largest size. A coupling is the size of eQVzz/h, for the isotope's tabulated quadrupole moment Q (Stone, IAEA, INDC(NDS)-0833, 2021)."], "caution": "Some of these results are doubtful; see the notes after them.", "structure": {"cell": {"a": 4.883, "c": 8.177}, "sites": [["Ba", "1a", 0, 0, 0], ["Ca", "1b", 0, 0, 0.5], ["Mg", "2d", "1/3", "2/3", 0.318], ["Ga", "2d", "1/3", "2/3", 0.7]], "relaxed_in": "r²SCAN", "starting_structure": "a calculated one from the Alexandria database"}, "values": {"sites": {"Ba": {"Vzz_1e21_V_per_m2": -5.33, "asymmetry": 0.0, "isotope": "137Ba", "quadrupole_coupling_size_MHz": 30.4, "highest_NQR_line_MHz": 15.2}, "Ca": {"Vzz_1e21_V_per_m2": 0.61, "asymmetry": 0.0, "isotope": "43Ca", "quadrupole_coupling_size_MHz": 0.602, "highest_NQR_line_MHz": 0.129}, "Mg": {"Vzz_1e21_V_per_m2": 1.34, "asymmetry": 0.0, "isotope": "25Mg", "quadrupole_coupling_size_MHz": 6.43, "highest_NQR_line_MHz": 1.93}, "Ga": {"Vzz_1e21_V_per_m2": 6.78, "asymmetry": 0.0, "Vzz_axis": "along c (towards a neighbouring Mg)", "isotope": "69Ga", "quadrupole_coupling_size_MHz": 28.0, "highest_NQR_line_MHz": 14.0}}}, "ground_state": {"method": "r²SCAN", "program": "dft", "energy_above_hull_meV_per_atom": 32, "magnetic_order": "none"}, "notes_on_the_results": {"notes": ["By Löwdin's projections, Ga's p orbital along the axis of Vzz holds 0.91 electrons, and the two across it 1.09 each on average. These counts move charge from anions to cations, so they compare only between sites with like neighbours, and to about 0.03 electron. In our tests an imbalance of under 0.2 electron followed the gradient poorly.", "At Ba, Ca and Mg, a coarser mesh of k-points may change the gradient by up to a quarter, or by 0.04 × 10²¹ V/m² where it is small."]}, "run_times": {"this_property": ["r²SCAN single point with electric field gradients (6 atoms, 2,890 k-points): 12 s on 16 vCPUs (AMD EPYC).", "r²SCAN single point with electric field gradients (6 atoms, 1,352 k-points): 15 s on 4 vCPUs (AMD EPYC).", "r²SCAN single point (6 atoms, 600 k-points): 12 s on 4 vCPUs (AMD EPYC).", "Together these used 5.0 vCPU-minutes."]}}